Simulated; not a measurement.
{"formula": "RuP4", "space_group": "P-1", "property": "orbital make-up of the electronic states", "method": {"name": "r²SCAN, with Löwdin's projections of the states", "program": "our DFT code", "known_error": "In our tests on 61 crystals, our DFT code and VASP agreed within 0.05 eV on a centre and 1 point on a share nine times in ten, but another choice of orbitals often changes a share by 10 to 60% of itself, and typically moves a centre by 0.1 eV, or by 0.3 for an early metal's d and 0.7 for a metal's p."}, "notes": ["Our DFT code projects the states on free atoms' orbitals, made orthogonal by Löwdin's method, and our own script averages over energy, so counts and shares are approximate.", "A shell's centre is the mean energy of the middle 80% of its filled states, over all its element's atoms, and its marks are the means around their 10% and 90% points. Its count includes its share of the bonds, so a formally empty shell has one too.", "Energies are from the valence-band top, and states are counted down to −12 eV, or −17 for P 3p. A shell may have gaps between its marks, so its centre is a mean and needn't be a level. Weight in a distant band can pull a mark far out, and the centre too.", "The shares of the highest filled and the lowest empty state are means over any states that are degenerate with them. Those within 0.3 eV can differ, since a flatter band nearby can outweigh that state.", "The rest of the states lies in shells that aren't named, such as most elements' outer s, or in no orbital, as between the atoms. Most metals' empty p shells aren't projected on, so their neighbours' counts and shares take in part of that weight.", "The remaining notes are on the crystal's structure and ground state.", "The gap in r²SCAN is typically 20 to 30% too narrow, by our tests."], "structure": {"cell": {"a": 4.732, "b": 7.17, "c": 7.548, "alpha": 111.1, "beta": 90.37, "gamma": 100.52}, "sites": [["Ru", "1a", 0, 0, 0], ["Ru", "2i", 0.0587, 0.6265, 0.3291], ["P", "2i", 0.1787, 0.1616, 0.7849], ["P", "2i", 0.2059, 0.7042, 0.876], ["P", "2i", 0.273, 0.4272, 0.4508], ["P", "2i", 0.3409, 0.914, 0.5625], ["P", "2i", 0.3912, 0.1691, 0.2316], ["P", "2i", 0.4016, 0.6318, 0.0993]], "relaxed_in": "r²SCAN", "starting_structure": "a measured one from the Crystallography Open Database"}, "values": {"filled_shells": {"Ru 4d": {"electrons_per_atom": 7.4, "centre_eV": -2.34, "lower_mark_eV": -5.6, "upper_mark_eV": -0.7}, "P 3p": {"electrons_per_atom": 3.3, "centre_eV": -4.48, "lower_mark_eV": -10.1, "upper_mark_eV": -1.3}}, "shares_within_0.3_eV_of_the_valence_band_top_percent": {"P 3p": 46, "Ru 4d": 45, "the rest": 9}, "shares_within_0.3_eV_of_the_conduction_band_bottom_percent": {"Ru 4d": 37, "P 3p": 36, "the rest": 27}, "shares_of_the_highest_filled_state_percent": {"P 3p": 51, "Ru 4d": 41, "the rest": 8}, "shares_of_the_lowest_empty_state_percent": {"Ru 4d": 40, "P 3p": 29, "the rest": 32}}, "ground_state": {"method": "r²SCAN", "program": "our DFT code", "energy_above_hull_meV_per_atom": 0, "magnetic_order": "none"}, "run_times": {"this_property": ["Our DFT code, r²SCAN single point with density of states (15 atoms, 96 k-points, 864-point k-mesh for the density of states): 45 s on 16 vCPUs (Intel Xeon)."]}}